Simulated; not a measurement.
{"material": "amorphous Al₅₈Ti₄₂ oxide", "nominal_atomic_percent": {"Al": 21.4, "O": 63.1, "Ti": 15.5}, "how_its_cells_were_made": "The learned potential PET-MAD-S 1.6 cooled 6 melts of about 102 atoms (starting temperature 3100 to 3500 K) at 68 to 77 K/ps, with its pressure corrected to DFT's, to 45% of their starting temperature, and then to 300 K in a few ps. VASP, in r²SCAN+rVV10 without spin, then relaxed each glass's atoms and volume at 0 K. Springs kept the hot anions from pairing. So fast a quench leaves more disorder than a real glass has, and the composition may really crystallise or unmix.", "cell": "Number 3 of 6. One cell's values scatter about the glass's.", "atoms_in_the_cell": {"Al": 22, "O": 65, "Ti": 16}, "structure": {"method": "A learned potential's quench, last relaxed in r²SCAN+rVV10 by our DFT code.", "cubic_cell_side_angstrom": 10.468, "positions_angstrom": {"Al": [[3.84, 3.42, 2.16], [10.21, 10.4, 7.61], [1.59, 5.48, 1.64], [8.35, 3.56, 4.67], [9.5, 7.89, 6.56], [5.24, 1.4, 0.84], [6.61, 3.11, 9.42], [0.63, 8.57, 1.28], [7.48, 5.88, 8.55], [0.95, 3.85, 4.51], [7.1, 1.19, 3.62], [8.7, 9.23, 2.17], [8.59, 8.59, 9.61], [5.81, 9.42, 2.51], [7.0, 0.52, 8.55], [6.22, 8.2, 10.45], [8.21, 2.14, 6.84], [1.91, 3.85, 9.95], [4.89, 1.14, 6.58], [9.26, 4.55, 0.21], [2.52, 0.39, 1.85], [6.57, 9.25, 5.76]], "O": [[0.89, 5.01, 5.85], [7.21, 3.11, 3.22], [2.12, 8.67, 5.85], [2.13, 9.37, 0.92], [9.56, 9.03, 0.53], [0.63, 1.47, 7.08], [5.86, 0.74, 2.29], [3.82, 0.08, 5.59], [1.02, 5.01, 3.24], [4.83, 9.03, 0.91], [7.93, 1.76, 5.15], [6.26, 6.36, 7.3], [8.96, 4.88, 8.98], [0.98, 0.76, 4.52], [0.94, 1.29, 1.8], [0.48, 6.92, 1.78], [3.36, 4.64, 9.21], [9.27, 3.53, 6.5], [3.31, 1.85, 2.82], [8.67, 5.17, 1.77], [9.37, 8.81, 8.12], [6.91, 4.18, 5.74], [4.26, 4.53, 6.71], [7.83, 3.4, 0.26], [5.71, 6.01, 4.61], [1.23, 9.95, 8.53], [0.07, 9.44, 2.83], [0.52, 4.66, 0.32], [4.86, 7.1, 9.76], [2.75, 9.93, 3.47], [4.09, 4.43, 3.56], [5.32, 3.15, 1.21], [6.77, 2.39, 7.8], [7.64, 7.11, 9.83], [8.73, 6.24, 7.06], [0.59, 7.12, 7.3], [2.18, 2.81, 5.35], [8.66, 5.35, 4.47], [3.08, 6.79, 7.38], [7.85, 8.07, 5.76], [1.84, 7.35, 9.85], [10.09, 9.6, 5.96], [6.14, 1.43, 9.85], [6.13, 4.75, 9.11], [6.22, 0.05, 6.99], [3.58, 1.44, 7.78], [5.09, 8.34, 5.92], [0.2, 7.38, 4.78], [7.12, 8.78, 1.52], [8.72, 0.87, 7.98], [9.99, 2.93, 3.91], [3.11, 6.83, 4.51], [8.56, 0.53, 2.69], [7.05, 9.47, 9.44], [3.16, 6.6, 1.66], [4.89, 2.24, 5.2], [3.59, 0.91, 0.44], [1.03, 4.09, 8.24], [2.62, 4.05, 1.15], [6.55, 10.0, 4.18], [1.86, 2.13, 9.38], [5.88, 5.72, 1.94], [3.5, 9.2, 8.96], [8.69, 7.72, 3.11], [4.85, 8.16, 3.29]], "Ti": [[10.29, 1.2, 3.12], [3.48, 7.9, 0.3], [7.14, 6.22, 5.69], [0.81, 9.25, 4.61], [3.79, 8.69, 4.83], [4.56, 6.31, 3.07], [1.84, 6.64, 5.82], [1.86, 2.58, 7.44], [2.02, 8.12, 8.27], [2.92, 1.26, 4.52], [9.67, 6.32, 3.2], [6.98, 4.25, 1.8], [4.48, 5.62, 8.31], [2.79, 0.43, 9.21], [5.12, 4.12, 5.24], [10.08, 4.93, 7.36]]}}, "density": {"method": "The volume that VASP's r²SCAN+rVV10 gave after the learned potential's quench.", "known_error": "It was 4% from the measured density (root mean square) in 45 oxide glasses and dense films.", "g_per_cm3": 3.47}, "thermal_conductivity": {"method": "Calculated by the harmonic theory of Allen and Feldman, in r²SCAN+rVV10 without spin, by our plane-wave PAW DFT code. That relaxed the cell's atoms again at its volume, to 0.003 eV/Å, and found its force constants by perturbation theory, at 500 eV and Γ. They were interpolated to 4×4×4 wavevectors, with the long-ranged forces of the Born charges. A mode's diffusivity sums its couplings to the others by the heat flux, and we gave that sum's delta function a Gaussian's standard deviation of 1.4 meV, which is four spacings of the lower half of the modes. The modes have Bose–Einstein statistics, and the structure is frozen at every temperature. Anharmonicity, the long free paths of sound waves, any electrons' heat and a film's interfaces are left out.", "known_error": "It usually reads low, and it failed its check on films. For about 55 bulk oxide glasses at room temperature, it gave a median 0.8 of the measured value, and 0.65 to 1.1 for eight in ten. About a quarter of those were measured as diffusivities, which we multiplied by our own heat capacities. For 19 oxide and nitride films the median was 0.8 too, but that range was 0.5 to 1.6, and it predicted the changes between one laboratory's films no better than assuming none. In–Zn and In–Ga–Zn oxides read 0.45 to 0.75, and no oxide of Hf or Zr could be checked. Other temperatures are nearly unchecked, and the cold values can be much lower still, as Si₃N₄'s was at 100 K.", "at_300_k_w_per_m_k": 1.35, "along_x_y_and_z_at_300_k_w_per_m_k": [1.35, 1.35, 1.36], "by_temperature_w_per_m_k": {"100 K": 0.539, "150 K": 0.838, "200 K": 1.06, "250 K": 1.23, "300 K": 1.35, "400 K": 1.5, "500 K": 1.59, "600 K": 1.64}}, "dielectric_response": {"method": "Perturbation theory in r²SCAN+rVV10 by our DFT code, on a shifted 2×2×2 mesh, with the ions' part from the harmonic modes at Γ. One soft mode can dominate that part in a cell.", "known_error": "These weren't themselves checked against measurements. In 356 oxide cells both constants were a median 2% above those of a method in VASP, whose static constant erred by about 25% against measured oxides. That one was 1.6 to 1.8 times too high for five of nine films with much La or Zr, and only 0.4 to 0.6 of the four highest measured constants, those of Nb₂O₅, SrTa₂O₆, LaLuO₃ and a bismuth borate.", "electronic_dielectric_constant": 3.89, "static_dielectric_constant": 17.9, "mean_born_charges_e": {"Al": 3.05, "O": -2.15, "Ti": 4.56}}, "run_times": ["r²SCAN+rVV10 relaxation, perturbation theory with a field and Allen–Feldman sums in our DFT code (103 atoms): 454 s on 16 vCPUs (AMD EPYC)."]}